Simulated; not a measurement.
{"formula": "Pb2SnCl8", "space_group": "C2/m", "property": "effective masses", "method": {"name": "r²SCAN+rVV10 without spin–orbit coupling or phonons, as the bare bands' conductivity masses, averaged over each edge's carriers at 300 K", "program": "The DFT code and BoltzTraP2 26.3.1", "known_error": "We have no test on bands as narrow as its holes', whose masses depend strongly on the functional, and whose real carriers often hop as small polarons, while in our tests the electrons' masses of 12 semiconductors were 8% off HSE06's."}, "notes": ["A carrier's mass is the harmonic mean over directions.", "The distance to the next band is the least at one k-point, among the states within 0.1 eV of the edge.", "Spin–orbit coupling on its heavy atoms can change the masses markedly.", "Coordinates of k are in the reciprocal axes of the conventional cell.", "The remaining notes are on the crystal's structure and ground state.", "Without spin–orbit coupling, the gap in r²SCAN+rVV10 of a halide of Tl or Pb is typically about 10% too narrow.", "With spin–orbit coupling a gap in r²SCAN+rVV10 is usually too narrow, so it needn't be nearer the real one than the gap without."], "caution": "The crystal's structure or ground state is in some doubt; see the notes after the results.", "values": {"electron_mass_mₑ": 1.1, "electron_masses_by_direction_mₑ": {"along b": 0.48, "at 27° from the normal to the ab plane": 2.2, "at 6° from [10−1]": 7.7}, "electron_density_of_states_mass_mₑ": 3.2, "effective_density_of_conduction_states_at_300_K_per_cm3": 1.5e+20, "conduction_bottom_at": "near k = (0.03, 0.55, 0.48)", "distance_to_the_next_conduction_band_eV": 1.4, "hole_mass_mₑ": 3.7, "hole_masses_by_direction_mₑ": {"at 5° from the normal to the bc plane": 1.5, "at 5° from c": 12, "along b": 13}, "hole_density_of_states_mass_mₑ": 8.6, "effective_density_of_valence_states_at_300_K_per_cm3": 6.4e+20, "valence_top_at": "near k = (0.03, 0.55, 0.48)", "distance_to_the_next_valence_band_eV": 0.0}, "structure": {"cell": {"a": 12.024, "b": 9.133, "c": 5.9, "beta": 109.42}, "sites": [["Pb", "4i", 0.3527, 0, 0.6506], ["Sn", "2a", 0, 0, 0], ["Cl", "4i", 0.1179, 0, 0.7483], ["Cl", "4i", 0.4076, 0, 0.1904], ["Cl", "8j", 0.1363, 0.1866, 0.255]], "relaxed_in": "r²SCAN+rVV10", "starting_structure": "a calculated one from the Alexandria database"}, "ground_state": {"method": "r²SCAN+rVV10", "program": "dft", "energy_above_hull_meV_per_atom": 32, "magnetic_order": "none"}, "notes_on_the_results": {"notes": ["The remaining notes are on the crystal's structure and ground state.", "The crystal's strongest bonds, judged by their lengths, formed layers before its relaxation, and now form a three-dimensional network."]}, "run_times": {"this_property": ["r²SCAN+rVV10 single point with band energies, 5 runs (11 atoms, 32 k-points): from 9 s (bands at 54 k-points) to 19 s (bands at 259 k-points) on 16 vCPUs (Intel Xeon), summing to 76 s.", "r²SCAN+rVV10 single point with band energies (11 atoms, 32 k-points, bands at 2 k-points): 11 s on 4 vCPUs (Intel Xeon).", "BoltzTraP2, band interpolation and Boltzmann transport (11 atoms, 6 bands, 555 irreducible k-points): 5 s on 4 vCPUs (AMD EPYC).", "Together these used 21 vCPU-minutes."]}}